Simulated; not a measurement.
{"material": "amorphous Sc₀.₈Pr₀.₂O₁.₅ on GaN", "family": "amorphous insulators on GaN and silicon carbide", "design": {"channel": "GaN", "host": "Sc", "guest": "Pr", "share": 0.2, "nitrogen": 0}, "what": "one periodic stack of amorphous Sc₀.₈Pr₀.₂O₁.₅ and GaN(0001), with two interfaces", "formula": "Ga120Pr9Sc35H18N120O75", "method": "Quenched from the melt with the learned potential PET-MAD, and partly relaxed in r²SCAN (our DFT code) with the channel's inner planes held. The barriers use this stack's line-up, HSE06 edges for the channel, and dielectric-dependent PBE0 edges for the vibrating glass. The channel is two mirrored halves, whose backs are capped with hydrogen and face each other across a gap.", "check_against_measurements": {"summary": "Barriers for holes were compared with 18 photoemission values from three groups, mostly of simple oxides on GaN. A change of insulator within one group's values was 0.63 eV off, against 1.03 eV for predicting no change, but among the metal oxides alone it was hardly better than predicting no change. Barriers for electrons failed the same check (1.6 eV off, no better than no change), and oxynitrides, the interface's own dipole and the other properties are unchecked.", "properties": {"barrier for holes": {"bar": "missed, with an error in a change of 0.63 eV, where 0.5 was allowed and predicting no change gives 1.03", "least_change_taken_as_resolved": "0.65 eV"}}, "failed": {"barrier for electrons": "an error in a change of 1.63 eV, against a bar of 0.50 and 1.60 for predicting no change"}}, "known_limit": "Against 12 measured cases on GaN and SiC, ten of this method's conduction edges were within about 0.8 eV, as often high as low. MgO's was about 3 eV too low, and that of an oxide of Al and Ti 1.5 eV too high. So a change in the barrier for electrons between insulators was no better than predicting none. Where our DFT code holds a lanthanide's 4f shell in the core, it uses pslibrary's PAW files with an added f projector. That projector was set by agreement with VASP, so a repeat in VASP isn't wholly independent.", "caveats": ["The learned potential treated Pr as La. DFT has Pr with its 4f shell in the core, so the edges leave out any 4f levels.", "By our own rule, a cell is partly crystallised if its cations' strongest Bragg peak is over half a perfect crystal's. Glassy ones have 0.15 to 0.4 of it, and some lie between.", "The hybrid's gaps of these glasses can miss those of real films by about 2 eV either way. Silica's is 9.9 eV against a measured 8.9 (Afanas'ev and Stesmans, 2000), and MgO's barriers on GaN are 2.3 eV for holes and 0.1 for electrons, against a measured 1.2 and 2.8 (Supardan and colleagues, 2019)."], "quench_ps": 13.8, "partly_crystallised": false, "strongest_bragg_peak_of_the_cations": 0.499, "barriers_ev": {"electrons": 1.995, "holes": 0.561}, "r2scan_gap_at_one_k_point_ev": 2.267, "largest_force_left_ev_angstrom": 0.223, "structure_from_learned_potential": {"lattice_angstrom": [[9.567, 5.524, 0.0], [-9.567, 5.524, 0.0], [0.0, 0.0, 45.775]], "sites_fractional": [["Ga", 0.0047, 0.5002, 0.612], ["Ga", 0.1704, 0.8331, 0.6139], ["Ga", 0.0041, 0.9986, 0.6128], ["Ga", 0.1693, 0.3311, 0.6114], ["Ga", 0.3375, 0.6683, 0.6128], ["Ga", 0.3333, 0.1625, 0.6122], ["Ga", 0.5039, 0.5017, 0.6112], ["Ga", 0.6685, 0.8314, 0.6128], ["Ga", 0.5042, 0.0007, 0.6147], ["Ga", 0.6719, 0.3319, 0.612], ["Ga", 0.8359, 0.6669, 0.6118], ["Ga", 0.8355, 0.1664, 0.6133], ["N", 0.1707, 0.6678, 0.5992], ["N", 0.3376, 0.9985, 0.5993], ["N", 0.1687, 0.1644, 0.5984], ["N", 0.3356, 0.4998, 0.5985], ["N", 0.5043, 0.8358, 0.5992], ["N", 0.5022, 0.3316, 0.5993], ["N", 0.6699, 0.6672, 0.5982], ["N", 0.8365, 0.9993, 0.5995], ["N", 0.6689, 0.1645, 0.5991], ["N", 0.8363, 0.5001, 0.5985], ["N", 0.0036, 0.8325, 0.5988], ["N", 0.002, 0.3314, 0.5986], ["Ga", 0.1674, 0.6672, 0.5564], ["Ga", 0.3341, 0.9994, 0.5565], ["Ga", 0.1668, 0.1661, 0.5558], ["Ga", 0.3335, 0.5003, 0.5559], ["Ga", 0.5006, 0.8341, 0.5565], ["Ga", 0.5002, 0.3329, 0.5562], ["Ga", 0.6673, 0.6672, 0.5557], ["Ga", 0.8338, 1.0, 0.5565], ["Ga", 0.6666, 0.1657, 0.5563], ["Ga", 0.8337, 0.5, 0.5559], ["Ga", 0.0009, 0.8335, 0.5562], ["Ga", 0.9999, 0.3328, 0.556], ["N", 0.0, 0.5, 0.5422], ["N", 0.1667, 0.8333, 0.5422], ["N", 0.0, 0.0, 0.5422], ["N", 0.1667, 0.3333, 0.5422], ["N", 0.3333, 0.6667, 0.5422], ["N", 0.3333, 0.1667, 0.5422], ["N", 0.5, 0.5, 0.5422], ["N", 0.6667, 0.8333, 0.5422], ["N", 0.5, 0.0, 0.5422], ["N", 0.6667, 0.3333, 0.5422], ["N", 0.8333, 0.6667, 0.5422], ["N", 0.8333, 0.1667, 0.5422], ["Ga", 0.0, 0.5, 0.4995], ["Ga", 0.1667, 0.8333, 0.4995], ["Ga", 0.0, 0.0, 0.4995], ["Ga", 0.1667, 0.3333, 0.4995], ["Ga", 0.3333, 0.6667, 0.4995], ["Ga", 0.3333, 0.1667, 0.4995], ["Ga", 0.5, 0.5, 0.4995], ["Ga", 0.6667, 0.8333, 0.4995], ["Ga", 0.5, 0.0, 0.4995], ["Ga", 0.6667, 0.3333, 0.4995], ["Ga", 0.8333, 0.6667, 0.4995], ["Ga", 0.8333, 0.1667, 0.4995], ["N", 0.1667, 0.6667, 0.4855], ["N", 0.3333, 1.0, 0.4855], ["N", 0.1667, 0.1667, 0.4855], ["N", 0.3333, 0.5, 0.4855], ["N", 0.5, 0.8333, 0.4855], ["N", 0.5, 0.3333, 0.4855], ["N", 0.6667, 0.6667, 0.4855], ["N", 0.8333, 1.0, 0.4855], ["N", 0.6667, 0.1667, 0.4855], ["N", 0.8333, 0.5, 0.4855], ["N", 0.0, 0.8333, 0.4855], ["N", 1.0, 0.3333, 0.4855], ["Ga", 0.1667, 0.6667, 0.4427], ["Ga", 0.3333, 1.0, 0.4427], ["Ga", 0.1667, 0.1667, 0.4427], ["Ga", 0.3333, 0.5, 0.4427], ["Ga", 0.5, 0.8333, 0.4427], ["Ga", 0.5, 0.3333, 0.4427], ["Ga", 0.6667, 0.6667, 0.4427], ["Ga", 0.8333, 1.0, 0.4427], ["Ga", 0.6667, 0.1667, 0.4427], ["Ga", 0.8333, 0.5, 0.4427], ["Ga", 0.0, 0.8333, 0.4427], ["Ga", 1.0, 0.3333, 0.4427], ["N", 0.0, 0.5, 0.4288], ["N", 0.1667, 0.8333, 0.4288], ["N", 0.0, 0.0, 0.4288], ["N", 0.1667, 0.3333, 0.4288], ["N", 0.3333, 0.6667, 0.4288], ["N", 0.3333, 0.1667, 0.4288], ["N", 0.5, 0.5, 0.4288], ["N", 0.6667, 0.8333, 0.4288], ["N", 0.5, 0.0, 0.4288], ["N", 0.6667, 0.3333, 0.4288], ["N", 0.8333, 0.6667, 0.4288], ["N", 0.8333, 0.1667, 0.4288], ["Ga", 0.0, 0.5, 0.386], ["Ga", 0.1667, 0.8333, 0.386], ["Ga", 0.0, 0.0, 0.386], ["Ga", 0.1667, 0.3333, 0.386], ["Ga", 0.3333, 0.6667, 0.386], ["Ga", 0.3333, 0.1667, 0.386], ["Ga", 0.5, 0.5, 0.386], ["Ga", 0.6667, 0.8333, 0.386], ["Ga", 0.5, 0.0, 0.386], ["Ga", 0.6667, 0.3333, 0.386], ["Ga", 0.8333, 0.6667, 0.386], ["Ga", 0.8333, 0.1667, 0.386], ["N", 0.1667, 0.6667, 0.372], ["N", 0.3333, 1.0, 0.372], ["N", 0.1667, 0.1667, 0.372], ["N", 0.3333, 0.5, 0.372], ["N", 0.5, 0.8333, 0.372], ["N", 0.5, 0.3333, 0.372], ["N", 0.6667, 0.6667, 0.372], ["N", 0.8333, 1.0, 0.372], ["N", 0.6667, 0.1667, 0.372], ["N", 0.8333, 0.5, 0.372], ["N", 0.0, 0.8333, 0.372], ["N", 1.0, 0.3333, 0.372], ["H", 0.3333, 1.0, 0.3497], ["H", 0.1667, 0.1667, 0.3497], ["H", 0.3333, 0.5, 0.3497], ["H", 0.5, 0.8333, 0.3497], ["H", 0.6667, 0.6667, 0.3497], ["H", 0.6667, 0.1667, 0.3497], ["H", 0.8333, 0.5, 0.3497], ["H", 0.0, 0.8333, 0.3497], ["H", 1.0, 0.3333, 0.3497], ["Ga", 0.0007, 0.5001, 0.0013], ["Ga", 0.1647, 0.8314, 0.0078], ["Ga", 0.0023, 0.0037, 0.9965], ["Ga", 0.1647, 0.3283, 0.996], ["Ga", 0.3322, 0.667, 0.0005], ["Ga", 0.3382, 0.1664, 0.9986], ["Ga", 0.4949, 0.4979, 0.996], ["Ga", 0.6643, 0.828, 0.9995], ["Ga", 0.4967, 0.9964, 0.0042], ["Ga", 0.6681, 0.3323, 0.9988], ["Ga", 0.8261, 0.6569, 0.9979], ["Ga", 0.8311, 0.1653, 0.0094], ["N", 0.1659, 0.6656, 0.0158], ["N", 0.33, 0.9988, 0.0158], ["N", 0.1687, 0.1654, 0.0123], ["N", 0.3278, 0.4961, 0.0125], ["N", 0.501, 0.8304, 0.0153], ["N", 0.5027, 0.3357, 0.0127], ["N", 0.6641, 0.6622, 0.013], ["N", 0.8332, 0.9971, 0.0133], ["N", 0.6646, 0.1664, 0.0158], ["N", 0.8326, 0.4974, 0.0142], ["N", 0.9948, 0.831, 0.0118], ["N", 0.0012, 0.3317, 0.0141], ["Ga", 0.1673, 0.6655, 0.0582], ["Ga", 0.3337, 0.0018, 0.0583], ["Ga", 0.1673, 0.1671, 0.0554], ["Ga", 0.3331, 0.4987, 0.0555], ["Ga", 0.5003, 0.832, 0.0573], ["Ga", 0.5006, 0.3347, 0.0557], ["Ga", 0.6653, 0.6647, 0.0558], ["Ga", 0.8333, 0.997, 0.0573], ["Ga", 0.6652, 0.1679, 0.0585], ["Ga", 0.8327, 0.4997, 0.0566], ["Ga", 0.9969, 0.8329, 0.0566], ["Ga", 0.0034, 0.3354, 0.0575], ["N", 0.0, 0.5, 0.0707], ["N", 0.1667, 0.8333, 0.0707], ["N", 0.0, 0.0, 0.0707], ["N", 0.1667, 0.3333, 0.0707], ["N", 0.3333, 0.6667, 0.0707], ["N", 0.3333, 0.1667, 0.0707], ["N", 0.5, 0.5, 0.0707], ["N", 0.6667, 0.8333, 0.0707], ["N", 0.5, 0.0, 0.0707], ["N", 0.6667, 0.3333, 0.0707], ["N", 0.8333, 0.6667, 0.0707], ["N", 0.8333, 0.1667, 0.0707], ["Ga", 0.0, 0.5, 0.1135], ["Ga", 0.1667, 0.8333, 0.1135], ["Ga", 0.0, 0.0, 0.1135], ["Ga", 0.1667, 0.3333, 0.1135], ["Ga", 0.3333, 0.6667, 0.1135], ["Ga", 0.3333, 0.1667, 0.1135], ["Ga", 0.5, 0.5, 0.1135], ["Ga", 0.6667, 0.8333, 0.1135], ["Ga", 0.5, 0.0, 0.1135], ["Ga", 0.6667, 0.3333, 0.1135], ["Ga", 0.8333, 0.6667, 0.1135], ["Ga", 0.8333, 0.1667, 0.1135], ["N", 0.1667, 0.6667, 0.1275], ["N", 0.3333, 1.0, 0.1275], ["N", 0.1667, 0.1667, 0.1275], ["N", 0.3333, 0.5, 0.1275], ["N", 0.5, 0.8333, 0.1275], ["N", 0.5, 0.3333, 0.1275], ["N", 0.6667, 0.6667, 0.1275], ["N", 0.8333, 1.0, 0.1275], ["N", 0.6667, 0.1667, 0.1275], ["N", 0.8333, 0.5, 0.1275], ["N", 0.0, 0.8333, 0.1275], ["N", 1.0, 0.3333, 0.1275], ["Ga", 0.1667, 0.6667, 0.1702], ["Ga", 0.3333, 1.0, 0.1702], ["Ga", 0.1667, 0.1667, 0.1702], ["Ga", 0.3333, 0.5, 0.1702], ["Ga", 0.5, 0.8333, 0.1702], ["Ga", 0.5, 0.3333, 0.1702], ["Ga", 0.6667, 0.6667, 0.1702], ["Ga", 0.8333, 1.0, 0.1702], ["Ga", 0.6667, 0.1667, 0.1702], ["Ga", 0.8333, 0.5, 0.1702], ["Ga", 0.0, 0.8333, 0.1702], ["Ga", 1.0, 0.3333, 0.1702], ["N", 0.0, 0.5, 0.1842], ["N", 0.1667, 0.8333, 0.1842], ["N", 0.0, 0.0, 0.1842], ["N", 0.1667, 0.3333, 0.1842], ["N", 0.3333, 0.6667, 0.1842], ["N", 0.3333, 0.1667, 0.1842], ["N", 0.5, 0.5, 0.1842], ["N", 0.6667, 0.8333, 0.1842], ["N", 0.5, 0.0, 0.1842], ["N", 0.6667, 0.3333, 0.1842], ["N", 0.8333, 0.6667, 0.1842], ["N", 0.8333, 0.1667, 0.1842], ["Ga", 0.0, 0.5, 0.227], ["Ga", 0.1667, 0.8333, 0.227], ["Ga", 0.0, 0.0, 0.227], ["Ga", 0.1667, 0.3333, 0.227], ["Ga", 0.3333, 0.6667, 0.227], ["Ga", 0.3333, 0.1667, 0.227], ["Ga", 0.5, 0.5, 0.227], ["Ga", 0.6667, 0.8333, 0.227], ["Ga", 0.5, 0.0, 0.227], ["Ga", 0.6667, 0.3333, 0.227], ["Ga", 0.8333, 0.6667, 0.227], ["Ga", 0.8333, 0.1667, 0.227], ["N", 0.1667, 0.6667, 0.2409], ["N", 0.3333, 1.0, 0.2409], ["N", 0.1667, 0.1667, 0.2409], ["N", 0.3333, 0.5, 0.2409], ["N", 0.5, 0.8333, 0.2409], ["N", 0.5, 0.3333, 0.2409], ["N", 0.6667, 0.6667, 0.2409], ["N", 0.8333, 1.0, 0.2409], ["N", 0.6667, 0.1667, 0.2409], ["N", 0.8333, 0.5, 0.2409], ["N", 0.0, 0.8333, 0.2409], ["N", 1.0, 0.3333, 0.2409], ["H", 0.3333, 1.0, 0.2632], ["H", 0.1667, 0.1667, 0.2632], ["H", 0.3333, 0.5, 0.2632], ["H", 0.5, 0.8333, 0.2632], ["H", 0.6667, 0.6667, 0.2632], ["H", 0.6667, 0.1667, 0.2632], ["H", 0.8333, 0.5, 0.2632], ["H", 0.0, 0.8333, 0.2632], ["H", 1.0, 0.3333, 0.2632], ["O", 0.6815, 0.9901, 0.7001], ["O", 0.9451, 0.6541, 0.7059], ["O", 0.3699, 0.1605, 0.9599], ["O", 0.3514, 0.3424, 0.6976], ["O", 0.5003, 0.1813, 0.7018], ["O", 0.3743, 0.9635, 0.7576], ["O", 0.162, 0.4861, 0.8805], ["O", 0.8662, 0.8419, 0.8219], ["O", 0.7557, 0.3315, 0.8531], ["Sc", 0.1585, 0.3222, 0.8602], ["Pr", 0.937, 0.8191, 0.9259], ["O", 0.0106, 0.9985, 0.6538], ["Sc", 0.2161, 0.0213, 0.7524], ["O", 0.7727, 0.0484, 0.8601], ["O", 0.4584, 0.245, 0.8377], ["Pr", 0.863, 0.1214, 0.9269], ["O", 0.3517, 0.8424, 0.7043], ["Sc", 0.5192, 0.3723, 0.8747], ["Sc", 0.3392, 0.5047, 0.6748], ["O", 0.997, 0.4879, 0.6519], ["O", 0.1734, 0.8483, 0.654], ["O", 0.1682, 0.6259, 0.7926], ["Pr", 0.8749, 0.0843, 0.7477], ["Sc", 0.7271, 0.6863, 0.8569], ["Sc", 0.0675, 0.4168, 0.8001], ["O", 0.43, 0.9011, 0.854], ["O", 0.5035, 0.7642, 0.7897], ["O", 0.2519, 0.4353, 0.8202], ["O", 0.5862, 0.1301, 0.8108], ["Sc", 0.7059, 0.8576, 0.8028], ["O", 0.8676, 0.4079, 0.7956], ["Sc", 0.8984, 0.7803, 0.7434], ["O", 0.9852, 0.3202, 0.8392], ["Sc", 0.0105, 0.8239, 0.6791], ["Sc", 0.6745, 0.6628, 0.6805], ["O", 0.6503, 0.4773, 0.7017], ["O", 0.3154, 0.6177, 0.7456], ["O", 0.6548, 0.8242, 0.9591], ["Sc", 0.2604, 0.7641, 0.7455], ["O", 0.7947, 0.0611, 0.7961], ["O", 0.1756, 0.4547, 0.7012], ["O", 0.1738, 0.3275, 0.652], ["Sc", 0.6728, 0.1623, 0.6882], ["O", 0.476, 0.506, 0.9564], ["O", 0.9941, 0.0105, 0.9567], ["Sc", 0.5604, 0.1153, 0.7676], ["O", 0.814, 0.63, 0.9579], ["O", 0.9827, 0.62, 0.9052], ["O", 0.0368, 0.1581, 0.8942], ["Sc", 0.8661, 0.4805, 0.9366], ["O", 0.5139, 0.5051, 0.6521], ["Pr", 0.3541, 0.6848, 0.829], ["O", 0.0013, 0.1583, 0.6997], ["O", 0.0667, 0.3221, 0.763], ["Sc", 0.9572, 0.447, 0.8724], ["O", 0.0894, 0.1295, 0.8376], ["Sc", 0.3842, 0.0392, 0.8311], ["Sc", 0.5066, 0.3281, 0.6709], ["Sc", 0.8381, 0.9946, 0.6755], ["O", 0.8355, 0.1624, 0.6541], ["O", 0.7338, 0.8237, 0.7585], ["O", 0.8443, 0.8342, 0.7011], ["O", 0.3314, 0.1595, 0.6532], ["Sc", 0.4989, 0.8284, 0.6804], ["O", 0.6956, 0.3148, 0.9593], ["Sc", 0.5931, 0.8979, 0.8789], ["O", 0.1415, 0.3132, 0.9561], ["O", 0.9296, 0.8081, 0.873], ["O", 0.1631, 0.9408, 0.9071], ["O", 0.0974, 0.7962, 0.7558], ["Sc", 0.521, 0.6878, 0.7502], ["O", 0.0211, 0.5167, 0.9622], ["Sc", 0.7844, 0.1781, 0.8303], ["O", 0.458, 0.4884, 0.7568], ["Sc", 0.4827, 0.3486, 0.7329], ["O", 0.0484, 0.6204, 0.8481], ["O", 0.6012, 0.764, 0.8459], ["O", 0.172, 0.9964, 0.7035], ["Sc", 0.0097, 0.3367, 0.6765], ["O", 0.5129, 0.6656, 0.7015], ["Pr", 0.1946, 0.5131, 0.9295], ["O", 0.3618, 0.6713, 0.6524], ["Pr", 0.8268, 0.4308, 0.7452], ["O", 0.2847, 0.2322, 0.7496], ["Pr", 0.9939, 0.6753, 0.8041], ["O", 0.4948, 0.0026, 0.9652], ["O", 0.8379, 0.6666, 0.6528], ["Sc", 0.6692, 0.3547, 0.8179], ["O", 0.4773, 0.2287, 0.9041], ["Sc", 0.9242, 0.9975, 0.8662], ["O", 0.6753, 0.3303, 0.6528], ["O", 0.5067, 0.0018, 0.656], ["Pr", 0.2455, 0.1778, 0.9212], ["Sc", 0.2398, 0.4122, 0.7383], ["O", 0.4761, 0.723, 0.9087], ["O", 0.7822, 0.8939, 0.9022], ["Sc", 0.1012, 0.7908, 0.8744], ["Sc", 0.5374, 0.1592, 0.937], ["O", 0.5774, 0.3095, 0.7682], ["O", 0.1672, 0.8948, 0.8346], ["O", 0.9018, 0.3415, 0.9132], ["O", 0.6092, 0.0251, 0.9149], ["Sc", 0.1719, 0.1633, 0.6805], ["O", 0.6453, 0.5115, 0.8336], ["O", 0.0191, 0.9784, 0.7658], ["O", 0.7211, 0.179, 0.742], ["O", 0.6491, 0.5694, 0.8945], ["O", 0.3274, 0.6977, 0.9615], ["Sc", 0.5917, 0.6475, 0.9281], ["Sc", 0.0729, 0.9896, 0.8109], ["Sc", 0.8492, 0.5037, 0.6748], ["O", 0.8191, 0.6128, 0.7668], ["O", 0.3332, 0.3508, 0.8814], ["O", 0.6742, 0.8253, 0.6535], ["Sc", 0.5018, 0.8534, 0.9428], ["Pr", 0.3655, 0.3245, 0.7995], ["O", 0.2779, 0.0843, 0.7958], ["Sc", 0.3353, 0.988, 0.681], ["O", 0.8508, 0.3468, 0.6982]]}, "structure_after_r2scan": {"lattice_angstrom": [[9.567, 5.524, 0.0], [-9.567, 5.524, 0.0], [0.0, 0.0, 45.775]], "sites_fractional": [["Ga", 0.0019, 0.5002, 0.6122], ["Ga", 0.1685, 0.8333, 0.6146], ["Ga", 0.0019, 0.9987, 0.6131], ["Ga", 0.1668, 0.331, 0.6117], ["Ga", 0.3354, 0.6686, 0.6133], ["Ga", 0.3308, 0.1626, 0.6129], ["Ga", 0.5015, 0.5014, 0.6119], ["Ga", 0.6658, 0.831, 0.6132], ["Ga", 0.5016, 0.0009, 0.6156], ["Ga", 0.6691, 0.3325, 0.6126], ["Ga", 0.8337, 0.6669, 0.6122], ["Ga", 0.8329, 0.1662, 0.6134], ["N", 0.1688, 0.6681, 0.5994], ["N", 0.3356, 0.9988, 0.5997], ["N", 0.1667, 0.1644, 0.5985], ["N", 0.3338, 0.5002, 0.5988], ["N", 0.5022, 0.8363, 0.5995], ["N", 0.4996, 0.3316, 0.5995], ["N", 0.6677, 0.6669, 0.5984], ["N", 0.8342, 0.9989, 0.5996], ["N", 0.6662, 0.1649, 0.5995], ["N", 0.8339, 0.5002, 0.5986], ["N", 0.0019, 0.8327, 0.5992], ["N", 0.9999, 0.3317, 0.5986], ["Ga", 0.1672, 0.6674, 0.5567], ["Ga", 0.334, 0.9995, 0.5569], ["Ga", 0.1667, 0.1662, 0.5561], ["Ga", 0.3334, 0.5004, 0.5563], ["Ga", 0.5004, 0.8344, 0.5568], ["Ga", 0.4998, 0.3329, 0.5565], ["Ga", 0.667, 0.6671, 0.5561], ["Ga", 0.8335, 0.9999, 0.5568], ["Ga", 0.6661, 0.1657, 0.5567], ["Ga", 0.8333, 0.5001, 0.5562], ["Ga", 0.0007, 0.8334, 0.5566], ["Ga", 0.9997, 0.3329, 0.5562], ["N", 0.0, 0.5, 0.5422], ["N", 0.1667, 0.8333, 0.5422], ["N", 0.0, 0.0, 0.5422], ["N", 0.1667, 0.3333, 0.5422], ["N", 0.3333, 0.6667, 0.5422], ["N", 0.3333, 0.1667, 0.5422], ["N", 0.5, 0.5, 0.5422], ["N", 0.6667, 0.8333, 0.5422], ["N", 0.5, 0.0, 0.5422], ["N", 0.6667, 0.3333, 0.5422], ["N", 0.8333, 0.6667, 0.5422], ["N", 0.8333, 0.1667, 0.5422], ["Ga", 0.0, 0.5, 0.4995], ["Ga", 0.1667, 0.8333, 0.4995], ["Ga", 0.0, 0.0, 0.4995], ["Ga", 0.1667, 0.3333, 0.4995], ["Ga", 0.3333, 0.6667, 0.4995], ["Ga", 0.3333, 0.1667, 0.4995], ["Ga", 0.5, 0.5, 0.4995], ["Ga", 0.6667, 0.8333, 0.4995], ["Ga", 0.5, 0.0, 0.4995], ["Ga", 0.6667, 0.3333, 0.4995], ["Ga", 0.8333, 0.6667, 0.4995], ["Ga", 0.8333, 0.1667, 0.4995], ["N", 0.1667, 0.6667, 0.4855], ["N", 0.3333, 1.0, 0.4855], ["N", 0.1667, 0.1667, 0.4855], ["N", 0.3333, 0.5, 0.4855], ["N", 0.5, 0.8333, 0.4855], ["N", 0.5, 0.3333, 0.4855], ["N", 0.6667, 0.6667, 0.4855], ["N", 0.8333, 1.0, 0.4855], ["N", 0.6667, 0.1667, 0.4855], ["N", 0.8333, 0.5, 0.4855], ["N", 0.0, 0.8333, 0.4855], ["N", 1.0, 0.3333, 0.4855], ["Ga", 0.1667, 0.6667, 0.4427], ["Ga", 0.3333, 1.0, 0.4427], ["Ga", 0.1667, 0.1667, 0.4427], ["Ga", 0.3333, 0.5, 0.4427], ["Ga", 0.5, 0.8333, 0.4427], ["Ga", 0.5, 0.3333, 0.4427], ["Ga", 0.6667, 0.6667, 0.4427], ["Ga", 0.8333, 1.0, 0.4427], ["Ga", 0.6667, 0.1667, 0.4427], ["Ga", 0.8333, 0.5, 0.4427], ["Ga", 0.0, 0.8333, 0.4427], ["Ga", 1.0, 0.3333, 0.4427], ["N", 0.0, 0.5, 0.4288], ["N", 0.1667, 0.8333, 0.4288], ["N", 0.0, 0.0, 0.4288], ["N", 0.1667, 0.3333, 0.4288], ["N", 0.3333, 0.6667, 0.4288], ["N", 0.3333, 0.1667, 0.4288], ["N", 0.5, 0.5, 0.4288], ["N", 0.6667, 0.8333, 0.4288], ["N", 0.5, 0.0, 0.4288], ["N", 0.6667, 0.3333, 0.4288], ["N", 0.8333, 0.6667, 0.4288], ["N", 0.8333, 0.1667, 0.4288], ["Ga", 0.0, 0.5, 0.386], ["Ga", 0.1667, 0.8333, 0.386], ["Ga", 0.0, 0.0, 0.386], ["Ga", 0.1667, 0.3333, 0.386], ["Ga", 0.3333, 0.6667, 0.386], ["Ga", 0.3333, 0.1667, 0.386], ["Ga", 0.5, 0.5, 0.386], ["Ga", 0.6667, 0.8333, 0.386], ["Ga", 0.5, 0.0, 0.386], ["Ga", 0.6667, 0.3333, 0.386], ["Ga", 0.8333, 0.6667, 0.386], ["Ga", 0.8333, 0.1667, 0.386], ["N", 0.1667, 0.6667, 0.372], ["N", 0.3333, 1.0, 0.372], ["N", 0.1667, 0.1667, 0.372], ["N", 0.3333, 0.5, 0.372], ["N", 0.5, 0.8333, 0.372], ["N", 0.5, 0.3333, 0.372], ["N", 0.6667, 0.6667, 0.372], ["N", 0.8333, 1.0, 0.372], ["N", 0.6667, 0.1667, 0.372], ["N", 0.8333, 0.5, 0.372], ["N", 0.0, 0.8333, 0.372], ["N", 1.0, 0.3333, 0.372], ["H", 0.3333, 1.0, 0.3497], ["H", 0.1667, 0.1667, 0.3497], ["H", 0.3333, 0.5, 0.3497], ["H", 0.5, 0.8333, 0.3497], ["H", 0.6667, 0.6667, 0.3497], ["H", 0.6667, 0.1667, 0.3497], ["H", 0.8333, 0.5, 0.3497], ["H", 0.0, 0.8333, 0.3497], ["H", 1.0, 0.3333, 0.3497], ["Ga", 0.0014, 0.4992, 0.9992], ["Ga", 0.166, 0.833, 0.0071], ["Ga", 0.0023, 0.0029, 0.9957], ["Ga", 0.1672, 0.3286, 0.9968], ["Ga", 0.3305, 0.6697, 0.0006], ["Ga", 0.3365, 0.1678, 0.9984], ["Ga", 0.4957, 0.5055, 0.9947], ["Ga", 0.6635, 0.8329, 0.9974], ["Ga", 0.5008, 0.0027, 0.004], ["Ga", 0.6667, 0.3369, 0.9991], ["Ga", 0.8305, 0.6616, 0.9977], ["Ga", 0.8327, 0.168, 0.0084], ["N", 0.1628, 0.6652, 0.0155], ["N", 0.3319, 0.0006, 0.0155], ["N", 0.1674, 0.1641, 0.0128], ["N", 0.3293, 0.5001, 0.0126], ["N", 0.501, 0.8337, 0.0148], ["N", 0.5003, 0.3398, 0.0123], ["N", 0.6662, 0.668, 0.0119], ["N", 0.833, 0.9987, 0.0126], ["N", 0.6681, 0.1723, 0.016], ["N", 0.8351, 0.4997, 0.0138], ["N", 0.9971, 0.8336, 0.0125], ["N", 0.0034, 0.3331, 0.014], ["Ga", 0.1664, 0.6652, 0.0578], ["Ga", 0.3337, 0.0018, 0.0579], ["Ga", 0.1668, 0.1665, 0.0554], ["Ga", 0.3334, 0.4993, 0.0554], ["Ga", 0.5005, 0.8323, 0.0568], ["Ga", 0.5, 0.3355, 0.0553], ["Ga", 0.6655, 0.6657, 0.055], ["Ga", 0.8331, 0.997, 0.0565], ["Ga", 0.6661, 0.1686, 0.0583], ["Ga", 0.8335, 0.5001, 0.0561], ["Ga", 0.9972, 0.8332, 0.0563], ["Ga", 0.0034, 0.3357, 0.057], ["N", 0.0, 0.5, 0.0707], ["N", 0.1667, 0.8333, 0.0707], ["N", 0.0, 0.0, 0.0707], ["N", 0.1667, 0.3333, 0.0707], ["N", 0.3333, 0.6667, 0.0707], ["N", 0.3333, 0.1667, 0.0707], ["N", 0.5, 0.5, 0.0707], ["N", 0.6667, 0.8333, 0.0707], ["N", 0.5, 0.0, 0.0707], ["N", 0.6667, 0.3333, 0.0707], ["N", 0.8333, 0.6667, 0.0707], ["N", 0.8333, 0.1667, 0.0707], ["Ga", 0.0, 0.5, 0.1135], ["Ga", 0.1667, 0.8333, 0.1135], ["Ga", 0.0, 0.0, 0.1135], ["Ga", 0.1667, 0.3333, 0.1135], ["Ga", 0.3333, 0.6667, 0.1135], ["Ga", 0.3333, 0.1667, 0.1135], ["Ga", 0.5, 0.5, 0.1135], ["Ga", 0.6667, 0.8333, 0.1135], ["Ga", 0.5, 0.0, 0.1135], ["Ga", 0.6667, 0.3333, 0.1135], ["Ga", 0.8333, 0.6667, 0.1135], ["Ga", 0.8333, 0.1667, 0.1135], ["N", 0.1667, 0.6667, 0.1275], ["N", 0.3333, 1.0, 0.1275], ["N", 0.1667, 0.1667, 0.1275], ["N", 0.3333, 0.5, 0.1275], ["N", 0.5, 0.8333, 0.1275], ["N", 0.5, 0.3333, 0.1275], ["N", 0.6667, 0.6667, 0.1275], ["N", 0.8333, 1.0, 0.1275], ["N", 0.6667, 0.1667, 0.1275], ["N", 0.8333, 0.5, 0.1275], ["N", 0.0, 0.8333, 0.1275], ["N", 1.0, 0.3333, 0.1275], ["Ga", 0.1667, 0.6667, 0.1702], ["Ga", 0.3333, 1.0, 0.1702], ["Ga", 0.1667, 0.1667, 0.1702], ["Ga", 0.3333, 0.5, 0.1702], ["Ga", 0.5, 0.8333, 0.1702], ["Ga", 0.5, 0.3333, 0.1702], ["Ga", 0.6667, 0.6667, 0.1702], ["Ga", 0.8333, 1.0, 0.1702], ["Ga", 0.6667, 0.1667, 0.1702], ["Ga", 0.8333, 0.5, 0.1702], ["Ga", 0.0, 0.8333, 0.1702], ["Ga", 1.0, 0.3333, 0.1702], ["N", 0.0, 0.5, 0.1842], ["N", 0.1667, 0.8333, 0.1842], ["N", 0.0, 0.0, 0.1842], ["N", 0.1667, 0.3333, 0.1842], ["N", 0.3333, 0.6667, 0.1842], ["N", 0.3333, 0.1667, 0.1842], ["N", 0.5, 0.5, 0.1842], ["N", 0.6667, 0.8333, 0.1842], ["N", 0.5, 0.0, 0.1842], ["N", 0.6667, 0.3333, 0.1842], ["N", 0.8333, 0.6667, 0.1842], ["N", 0.8333, 0.1667, 0.1842], ["Ga", 0.0, 0.5, 0.227], ["Ga", 0.1667, 0.8333, 0.227], ["Ga", 0.0, 0.0, 0.227], ["Ga", 0.1667, 0.3333, 0.227], ["Ga", 0.3333, 0.6667, 0.227], ["Ga", 0.3333, 0.1667, 0.227], ["Ga", 0.5, 0.5, 0.227], ["Ga", 0.6667, 0.8333, 0.227], ["Ga", 0.5, 0.0, 0.227], ["Ga", 0.6667, 0.3333, 0.227], ["Ga", 0.8333, 0.6667, 0.227], ["Ga", 0.8333, 0.1667, 0.227], ["N", 0.1667, 0.6667, 0.2409], ["N", 0.3333, 1.0, 0.2409], ["N", 0.1667, 0.1667, 0.2409], ["N", 0.3333, 0.5, 0.2409], ["N", 0.5, 0.8333, 0.2409], ["N", 0.5, 0.3333, 0.2409], ["N", 0.6667, 0.6667, 0.2409], ["N", 0.8333, 1.0, 0.2409], ["N", 0.6667, 0.1667, 0.2409], ["N", 0.8333, 0.5, 0.2409], ["N", 0.0, 0.8333, 0.2409], ["N", 1.0, 0.3333, 0.2409], ["H", 0.3333, 1.0, 0.2632], ["H", 0.1667, 0.1667, 0.2632], ["H", 0.3333, 0.5, 0.2632], ["H", 0.5, 0.8333, 0.2632], ["H", 0.6667, 0.6667, 0.2632], ["H", 0.6667, 0.1667, 0.2632], ["H", 0.8333, 0.5, 0.2632], ["H", 0.0, 0.8333, 0.2632], ["H", 1.0, 0.3333, 0.2632], ["O", 0.6797, 0.9886, 0.7011], ["O", 0.934, 0.6563, 0.7072], ["O", 0.3563, 0.1521, 0.9597], ["O", 0.3427, 0.3418, 0.6981], ["O", 0.4884, 0.1811, 0.7024], ["O", 0.3658, 0.9792, 0.7629], ["O", 0.1063, 0.4515, 0.8874], ["O", 0.8233, 0.8679, 0.8229], ["O", 0.7369, 0.3518, 0.8511], ["Sc", 0.1224, 0.3105, 0.8627], ["Pr", 0.9143, 0.8113, 0.9222], ["O", 0.0059, 0.998, 0.6539], ["Sc", 0.206, 0.0237, 0.7537], ["O", 0.7361, 0.0471, 0.863], ["O", 0.42, 0.2511, 0.8388], ["Pr", 0.8118, 0.1075, 0.9195], ["O", 0.3606, 0.854, 0.7081], ["Sc", 0.4771, 0.3714, 0.8759], ["Sc", 0.3309, 0.5034, 0.6752], ["O", 0.9897, 0.4874, 0.6519], ["O", 0.169, 0.8475, 0.6547], ["O", 0.1445, 0.6154, 0.789], ["Pr", 0.8504, 0.0757, 0.746], ["Sc", 0.6878, 0.6862, 0.8535], ["Sc", 0.0368, 0.404, 0.8004], ["O", 0.3794, 0.8943, 0.8537], ["O", 0.4555, 0.7883, 0.7843], ["O", 0.2231, 0.435, 0.8235], ["O", 0.5538, 0.1396, 0.8152], ["Sc", 0.6575, 0.8662, 0.8009], ["O", 0.8484, 0.4087, 0.7949], ["Sc", 0.8977, 0.7799, 0.7421], ["O", 0.9533, 0.3122, 0.8402], ["Sc", 0.0054, 0.8251, 0.679], ["Sc", 0.6677, 0.6616, 0.6812], ["O", 0.6418, 0.4754, 0.7035], ["O", 0.2934, 0.6054, 0.7442], ["O", 0.648, 0.8453, 0.9571], ["Sc", 0.2668, 0.7691, 0.7527], ["O", 0.7313, 0.0697, 0.7933], ["O", 0.1646, 0.4489, 0.7005], ["O", 0.1674, 0.3262, 0.6521], ["Sc", 0.6627, 0.1609, 0.6928], ["O", 0.4805, 0.5386, 0.9559], ["O", 0.9945, 0.9985, 0.9561], ["Sc", 0.5636, 0.1049, 0.772], ["O", 0.8335, 0.64, 0.9583], ["O", 0.9523, 0.6144, 0.9025], ["O", 0.0019, 0.1344, 0.8942], ["Sc", 0.8601, 0.4795, 0.9368], ["O", 0.5083, 0.5049, 0.6526], ["Pr", 0.3105, 0.682, 0.8271], ["O", 0.9927, 0.1563, 0.7005], ["O", 0.0484, 0.3059, 0.7651], ["Sc", 0.9311, 0.451, 0.8732], ["O", 0.0573, 0.1264, 0.8377], ["Sc", 0.3487, 0.047, 0.8295], ["Sc", 0.4995, 0.3273, 0.6723], ["Sc", 0.8322, 0.9941, 0.6753], ["O", 0.8324, 0.1608, 0.6538], ["O", 0.7024, 0.8308, 0.7601], ["O", 0.8363, 0.8346, 0.7014], ["O", 0.3256, 0.1598, 0.6537], ["Sc", 0.4924, 0.8295, 0.6812], ["O", 0.6801, 0.3301, 0.9594], ["Sc", 0.539, 0.8897, 0.8759], ["O", 0.1618, 0.3109, 0.9572], ["O", 0.8985, 0.7936, 0.869], ["O", 0.1367, 0.9297, 0.9043], ["O", 0.0931, 0.8007, 0.7576], ["Sc", 0.4985, 0.6842, 0.7481], ["O", 0.0175, 0.491, 0.9599], ["Sc", 0.75, 0.1839, 0.8329], ["O", 0.4446, 0.4895, 0.7581], ["Sc", 0.4686, 0.3462, 0.7346], ["O", 0.0621, 0.6211, 0.847], ["O", 0.5514, 0.7602, 0.8428], ["O", 0.1632, 0.9945, 0.7042], ["Sc", 0.9997, 0.334, 0.6763], ["O", 0.5046, 0.6646, 0.7018], ["Pr", 0.2221, 0.5091, 0.9301], ["O", 0.3558, 0.672, 0.653], ["Pr", 0.8003, 0.4294, 0.7447], ["O", 0.2705, 0.2335, 0.7495], ["Pr", 0.9803, 0.6708, 0.8026], ["O", 0.5201, 0.0277, 0.9653], ["O", 0.8333, 0.6672, 0.6531], ["Sc", 0.6394, 0.3621, 0.8163], ["O", 0.448, 0.2286, 0.904], ["Sc", 0.8886, 0.9847, 0.8633], ["O", 0.6697, 0.3362, 0.6532], ["O", 0.4989, 0.9994, 0.6569], ["Pr", 0.2121, 0.16, 0.9228], ["Sc", 0.2173, 0.4001, 0.738], ["O", 0.4411, 0.7205, 0.9082], ["O", 0.7385, 0.864, 0.8998], ["Sc", 0.0805, 0.7878, 0.8712], ["Sc", 0.5272, 0.1722, 0.9357], ["O", 0.5679, 0.3067, 0.769], ["O", 0.1254, 0.8858, 0.8308], ["O", 0.8272, 0.319, 0.9104], ["O", 0.5634, 0.0149, 0.9116], ["Sc", 0.1654, 0.1627, 0.6812], ["O", 0.6029, 0.515, 0.8294], ["O", 0.9974, 0.9742, 0.7644], ["O", 0.7005, 0.1767, 0.7393], ["O", 0.6139, 0.5704, 0.8911], ["O", 0.3132, 0.7068, 0.9625], ["Sc", 0.5825, 0.6726, 0.9233], ["Sc", 0.038, 0.9898, 0.8092], ["Sc", 0.8441, 0.5035, 0.6751], ["O", 0.8062, 0.6211, 0.7675], ["O", 0.2949, 0.354, 0.8881], ["O", 0.6682, 0.8239, 0.6538], ["Sc", 0.4805, 0.8602, 0.9429], ["Pr", 0.3395, 0.3347, 0.7999], ["O", 0.2453, 0.0931, 0.7971], ["Sc", 0.33, 0.9867, 0.6829], ["O", 0.8449, 0.3487, 0.6989]]}, "definitions": "The barrier for holes is the channel's valence edge less the insulator's, and that for electrons is the insulator's conduction edge less the channel's. By our own rule, the glass's valence edge passes over one filled level for every 20 anions, which in oxides usually puts it 0.2 to 0.7 eV under the highest, and with nitrogen can put it further. Its conduction edge passes over up to as many empty levels that are spread over fewer than ten atoms.", "run_times": ["r²SCAN and HSE06 on the channel's crystal in our DFT code (4 atoms): 11 s on 16 vCPUs (Intel Xeon).", "melt, quench and vibrations of the glass with PET-MAD, 6 runs (100 atoms): 1,123 to 3,003 s each on 4 vCPUs (AMD EPYC, Intel Xeon).", "r²SCAN relaxation of the glass in our DFT code, 6 runs (100 atoms): 107 to 487 s each on 16 vCPUs (AMD EPYC, Intel Xeon).", "levels of the glass in our DFT code, once with HSE06 and twice with dielectric-dependent PBE0, 6 runs (100 atoms): 271 to 614 s each on 16 vCPUs (AMD EPYC, Intel Xeon).", "melt and quench of the insulator on the channel with PET-MAD, 10 runs (287 atoms): 831 to 2,066 s each on 16 vCPUs (AMD EPYC).", "r²SCAN relaxation of the stack in our DFT code, 10 runs (377 atoms): 395 to 1,135 s each on 16 vCPUs (AMD EPYC, Intel Xeon)."]}